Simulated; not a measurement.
{"property": "capture of carriers at a defect's level", "host": "monoclinic HfO₂", "formula": "HfO2", "space_group": "P2_1/c", "defect": "C on a site of O next to Si on a site of Hf", "symbol": "C_O–Si_Hf", "level": "(+3/+2)", "lies_on": "site 2 of O's 2 kinds (3 Hf at a mean 2.08 Å in the crystal)", "series": ["Capture at the levels of C_O–Si_Hf in monoclinic HfO₂", "Capture at the (+3/+2) level of C_O in monoclinic HfO₂, alone and with a neighbouring defect", "Capture at the (+3/+2) level of Si_Hf in monoclinic HfO₂, alone and with a neighbouring defect"], "method": "Every value is calculated by DFT, and not measured, in our plane-wave PAW DFT code. Each is under its method's name: the screened hybrid HSE06; DD-r²SCAN, which is r²SCAN with a share of 1/ε∞ = 0.22 of unscreened exact exchange; the middle-range hybrid HISS; or plain r²SCAN, whose gap is too narrow. The cell has 144 sites, on r²SCAN's lattice, with one mean-value k-point and smooth cutoffs centred on 510 eV (HSE06 and HISS) and 540 eV (DD-r²SCAN and r²SCAN). Each charge's start came from a search of many sites, shapes and spins in r²SCAN and HSE06, on an earlier build. HSE06 relaxed those starts. To find two states that a downhill path joins, one charge's structure is then given the other charge and relaxed. Each method relaxed both states at those spins, and followed each along the line through the minima, with closed shells kept unpolarised. Lower electronic states were searched for at both minima's structures, and not at the other points. The points take a looser SCF tolerance than the default, which moved a test's energy by under 0.2 meV. Where the carrier leaves its orbital on the defect, the difference of the two curves is extended as a straight line. Levels have Kumagai and Oba's correction (Phys. Rev. B 89, 195205), and count from that method's own band edges. The ions beyond the cell are added, as a second vibration that a point charge displaces, to the relaxation energies, Huang–Rhys factors, light, barriers and cross-sections. Cross-sections follow Alkauskas, Yan and Van de Walle (Phys. Rev. B 90, 075202), on each method's anharmonic curves. All take HSE06's electron–phonon coupling with the bands within 26 meV of the edge, uncorrected for the cell's charge, and a point charge's Sommerfeld factor at HSE06's harmonic mean mass. That analysis is by our own code. There is no spin–orbit coupling, dispersion term, vibrational entropy or narrowing of the gap by vibrations.", "lab_check": {"result": "This kind missed most of the marks that were set before it was compared with measurements. Only its levels passed. The figures are HSE06's, mostly for Si, Ge and GaN, and no gate oxide or silicon nitride was checked.", "levels": "Passed in HSE06 and DD-r²SCAN, and missed in the other two. 55 of 57 were found, and missed by 0.13 eV on average (10% of the gap), and by up to 0.67. DD-r²SCAN's missed by 0.13, HISS's by 0.18 and r²SCAN's by 0.28. Differences within a host missed by 0.14 eV, which is 90% of their mean size, though those over 0.2 eV had the right sign in 93% of pairs. The only three in oxides (Ga₂O₃ and ZnO) were all about 0.4 eV too shallow (34 to 71% of their depth). HSE06's gaps of GaN and AlN are 8% too narrow, and the other hybrids' 5 to 16% too wide. Oxides' gaps may be further off.", "relaxation_energies": "Missed. 20 were too large by 0.17 eV on average (53% of the measured mean), as an offset and not a factor, and the other hybrids' were larger still. In GaN about 0.07 eV of that comes from how the measured ones are defined. Changes within a host were good to 28%, and those over 0.1 eV had the right sign in 96% of pairs. Ten phonon energies were 37% too low, largely as they leave out the ions beyond the cell.", "light": "Missed. All 16 energies were too low, by 0.45 eV on average (17%; DD-r²SCAN's missed by 12% and HISS's by 11%) and by up to 1.3 in ZnO, though changes over 0.2 eV within a host all had the right sign. Ten widths in GaN were within 11% on average, but their order was unreliable.", "cross_sections": "Missed badly. 30 of 44 got a value. The 16 that release under three times their relaxation energy were off by a median factor of 10, and by up to 10⁵. The other 14 were off by a median factor of about 6,000, and by up to 10¹⁰ or more, nearly all too low, as were all 7 at attractive centres.", "barriers": "Missed. The cross-sections' own had a value for only 11, which missed by 0.02 eV on average, or as much as their size. Of the 16 classical barriers on the curves, 8 were under 0.1 eV, and the rest were 0.12 to 2.3 eV. So a high barrier or a small cross-section here doesn't show that the real capture is slow."}, "known_error": "A random sample, of 69 levels of 25 defects, was repeated in HSE06 in a cell about twice as large, at one k-point. In gaps over 2 eV the levels moved by 0.3% of the gap on average, the relaxation energies by 1.5% of their mean and the barriers by 5% of theirs. In narrower gaps those were 1.3%, 7% and 27%, the last mostly in a few cases. Cross-sections typically moved under twofold, but at worst by over 10⁵ (in Ge). By the later, fuller set of those repeats, about one in nine distances between the minima, and one in seven Huang–Rhys factors, moved by 10% or more. Searching 26 crossings in all coordinates changed their barriers by about 20% of their mean, and lowered 5 by over 0.1 eV. In a small cell, VASP's HSE06 repeated 172 sums of the two relaxation energies to 0.3% of their mean in the wider gaps, and to 0.5% in the narrower. In one more it ended in another electronic state, and was 55% higher. A barrier that rests on an extended curve is rough. Searching 61 defects again, with three times the random moves, found a lower state at 7 of their 183 stable charges (4%).", "definitions": "Q is the mass-weighted distance along the straight line from the higher charge's minimum (x = 0) to the lower's (x = 1). A charge's relaxation energy is its energy at the other's structure above its own minimum. Its phonon energy is from the cell's curvature along Q about that minimum, and its Huang–Rhys factor counts the phonons in its relaxation. A barrier on the curves is the least classical energy at which the two states meet, with the carrier at its band's edge. Tunnelling or a crossing off the line can make a real activation energy far lower, and a repulsive centre's field adds to it. Marcus's is (released − λ)²/4λ, for the mean relaxation energy λ, where the two are within twofold. A capture is inverted if it releases more than the final charge's relaxation energy. Light's energies are vertical ones, between the level and that band's edge. They're given where they lie in the gap and both charges keep the carrier on the defect, and don't show that it glows. A width is at half height, for a Gaussian. It takes one vibration along the line for all those in the cell, and so is narrower than they would give wherever soft and stiff ones both take part. A cross-section is for direct capture by many phonons alone, into one final structure, and is the coefficient over √(3kT/m), with the density-of-states mass. It leaves out capture through excited or hydrogen-like states, other vibrations, Auger capture and light, so a real one can be far larger. The carrier is taken to be in its band, though many oxides trap holes by themselves. A host's atom between the sites, with an empty site beside it, has sometimes just swung aside by about 1 Å, with its bonds whole. A small v is a vacancy.", "notes_with_values_in_HSE06_unless_they_name_another_method": ["In this host HSE06 traps a hole with no defect, about 0.11 eV from its band's edge. So a defect binds one only by as much as its level is deeper than that.", "Some of these results are doubtful; see the notes after them."], "band_gap_eV": {"HSE06": 5.72, "DD-r²SCAN": 6.58, "HISS": 6.58, "r²SCAN": 4.59}, "level_above_valence_band_eV": {"HSE06": 2.67, "DD-r²SCAN": 3.18, "HISS": 3.29, "r²SCAN": 1.9}, "distance_between_the_minima_u½Å": {"HSE06": 2.7, "DD-r²SCAN": 2.74, "HISS": 2.8, "r²SCAN": 2.64}, "longest_move_of_an_atom_Å": {"HSE06": 0.25, "DD-r²SCAN": 0.26, "HISS": 0.25, "r²SCAN": 0.26}, "part_of_each_relaxation_energy_from_ions_beyond_the_cell_eV": 0.28, "states": [{"charge": 3, "net_spin_μB": 1, "structure_in_HSE06": "One Si lies 0.78 Å from a 7-fold site of Hf, with 4 O at 1.70 to 1.83 Å and 1 C at 1.84 Å. One C lies between the sites, with 2 O at 1.33 to 1.37 Å, 1 Si at 1.84 Å and 1 Hf at 2.71 Å. A 3-fold site of O is empty, 2.67 Å from the Si and 1.79 Å from the C. Those two atoms are 1.84 Å apart.", "relaxation_energy_eV": {"HSE06": 1.47, "DD-r²SCAN": 1.53, "HISS": 1.6, "r²SCAN": 1.38}, "phonon_energy_meV": {"HSE06": 36, "DD-r²SCAN": 37, "HISS": 37, "r²SCAN": 36}, "Huang_Rhys_factor": {"HSE06": 36.0, "DD-r²SCAN": 38.0, "HISS": 39.0, "r²SCAN": 34.0}}, {"charge": 2, "net_spin_μB": 0, "structure_in_HSE06": "One Si lies 0.69 Å from a 7-fold site of Hf, with 4 O at 1.72 to 1.85 Å and 1 C at 1.84 Å. One C lies between the sites, with 2 O at 1.42 to 1.46 Å, 1 Si at 1.84 Å and 1 Hf at 2.40 Å. A 3-fold site of O is empty, 2.58 Å from the Si and 1.54 Å from the C. Those two atoms are 1.84 Å apart.", "relaxation_energy_eV": {"HSE06": 1.39, "DD-r²SCAN": 1.44, "HISS": 1.51, "r²SCAN": 1.3}, "phonon_energy_meV": {"HSE06": 38, "DD-r²SCAN": 38, "HISS": 39, "r²SCAN": 37}, "Huang_Rhys_factor": {"HSE06": 33.0, "DD-r²SCAN": 34.0, "HISS": 35.0, "r²SCAN": 31.0}}], "electron_capture": {"reaction": "C_O–Si_Hf(+3) + e⁻ → C_O–Si_Hf(+2)", "centre": "attractive", "energy_released_eV": {"HSE06": 3.05, "DD-r²SCAN": 3.4, "HISS": 3.28, "r²SCAN": 2.68}, "Marcus's_barrier_eV": {"HSE06": 0.46, "DD-r²SCAN": 0.62, "HISS": 0.48, "r²SCAN": 0.34}, "emitted_light_eV": {"HSE06": 1.67, "DD-r²SCAN": 1.96, "HISS": 1.77, "r²SCAN": 1.38}, "its_width_at_0_K_eV": {"HSE06": 0.56, "DD-r²SCAN": 0.57, "HISS": 0.59, "r²SCAN": 0.54}, "absorbed_light_that_frees_the_carrier_eV": {"HSE06": 4.52, "DD-r²SCAN": 4.93, "HISS": 4.88, "r²SCAN": 4.07}, "doubts_on_the_cross_section": "An attractive centre often captures much faster through its hydrogen-like states.", "direct_multiphonon_cross_section_at_300_K_cm²": {"HSE06": 5.6e-19, "DD-r²SCAN": 6.6e-21, "HISS": 3.3e-19, "r²SCAN": 1.8e-17}, "its_range_among_the_hybrids_in_decades": 1.9, "in_HSE06": {"coupling_eV_per_u½Å": 0.037, "coupling_taken_at": "C_O–Si_Hf(+2)", "Sommerfeld_factor_at_300_K": 31.0, "coefficient_at_300_K_cm³_per_s": 5.2e-12, "cross_section_cm²": {"150 K": 1.1e-19, "450 K": 3.8e-18}, "its_activation_energy_near_300_K_eV": 0.1}}, "hole_capture": {"reaction": "C_O–Si_Hf(+2) + h⁺ → C_O–Si_Hf(+3)", "centre": "repulsive", "energy_released_eV": {"HSE06": 2.67, "DD-r²SCAN": 3.18, "HISS": 3.29, "r²SCAN": 1.9}, "barrier_on_the_curves_eV": {"r²SCAN": 0.05}, "Marcus's_barrier_eV": {"HSE06": 0.27, "DD-r²SCAN": 0.48, "HISS": 0.49, "r²SCAN": 0.06}, "emitted_light_eV": {"HSE06": 1.2, "DD-r²SCAN": 1.65, "HISS": 1.7, "r²SCAN": 0.52}, "its_width_at_0_K_eV": {"HSE06": 0.61, "DD-r²SCAN": 0.62, "HISS": 0.64}, "absorbed_light_that_frees_the_carrier_eV": {"HSE06": 4.05, "DD-r²SCAN": 4.62, "HISS": 4.81, "r²SCAN": 3.2}, "doubts_on_the_cross_section": "A point charge overstates the repulsion of so heavy or weakly screened a carrier.", "direct_multiphonon_cross_section_at_300_K_cm²": {"HSE06": 3e-23, "DD-r²SCAN": "under 1e-24", "HISS": "under 1e-24", "r²SCAN": 5.4e-21}, "in_HSE06": {"coupling_eV_per_u½Å": 0.011, "coupling_taken_at": "C_O–Si_Hf(+3)", "Sommerfeld_factor_at_300_K": 6.9e-06, "coefficient_at_300_K_cm³_per_s": 2e-16, "cross_section_cm²": {"150 K": "under 1e-24", "450 K": 5.7e-22}, "its_activation_energy_near_300_K_eV": 0.19}}, "agreement_between_methods": {"the_level_lies": {"in the gap's lower half": "HSE06, DD-r²SCAN and r²SCAN", "in the gap's upper half": "HISS"}, "the_lower_barrier_on_the_curves_is": {"the hole's": "HSE06, DD-r²SCAN, HISS and r²SCAN"}, "the_electron's_capture_is": {"inverted": "HSE06, DD-r²SCAN, HISS and r²SCAN"}, "the_hole's_capture_is": {"inverted": "HSE06, DD-r²SCAN, HISS and r²SCAN"}, "range_of_λ_among_the_hybrids_as_percent_of_its_mean": 9}, "atoms_in_HSE06": {"orbital_that_takes_the_carrier": "By Löwdin's projections at x = 0.5 and one k-point, which can make like atoms differ, it has 45% on C1 (mostly p), 16% on Hf2 (mostly d), 11% on O1 (mostly p) and 5% on O2 (mostly p), and 2% on the half of the atoms that is furthest from the defect.", "bonds_and_near_distances_that_change_most_Å_from_+3_to_+2": ["Hf2–C1 2.707 → 2.401", "Hf2–O11 2.153 → 2.278", "O1–C1 1.325 → 1.422", "Hf3–O2 2.189 → 2.102", "O2–C1 1.375 → 1.458", "Hf2–O2 2.118 → 2.054"], "columns": "atom | place at x = 0, in Å from the defect's middle | move to x = 1, in Å | moments at x = 0 and 1, in μB | Bader charges likewise", "nearest_atoms": ["Si1 | 1.38 0.08 0.27 | -0.09 -0.01 -0.02 | 0.05 0.00 | 3.22 3.18", "C1 | -0.28 0.75 -0.14 | -0.16 -0.19 -0.03 | 0.44 0.00 | 0.45 -0.15", "O1 | -0.72 1.64 0.74 | -0.05 -0.05 0.01 | 0.14 0.00 | -1.30 -1.27", "O2 | -0.35 1.14 -1.46 | 0.05 0.01 -0.04 | 0.10 0.00 | -1.30 -1.25", "O3 | 1.42 -1.14 1.46 | -0.01 0.00 0.00 | 0.00 0.00 | -1.54 -1.53", "O4 | 2.22 1.24 -0.74 | -0.03 -0.01 0.01 | 0.02 0.00 | -1.52 -1.53", "O5 | 1.70 -1.17 -0.95 | 0.01 -0.02 -0.01 | 0.00 0.00 | -1.53 -1.52", "O6 | 1.74 1.21 1.66 | -0.03 0.00 -0.01 | 0.01 0.00 | -1.51 -1.50", "O7 | -3.14 -1.30 -0.94 | -0.06 -0.01 -0.01 | 0.01 0.00 | -1.42 -1.43", "Hf1 | -2.39 -2.49 0.68 | 0.02 0.05 -0.03 | 0.02 0.00 | 2.75 2.75", "Hf2 | -1.93 -0.11 -2.11 | 0.07 0.02 0.10 | 0.10 0.00 | 2.73 2.67", "O8 | -1.45 -1.55 2.30 | -0.01 -0.02 0.03 | 0.01 0.00 | -1.36 -1.36", "O9 | -0.64 -1.57 -2.64 | 0.00 -0.03 -0.01 | 0.00 0.00 | -1.37 -1.37", "O10 | -0.54 -3.32 0.78 | 0.01 0.00 0.00 | 0.00 0.00 | -1.36 -1.37", "Hf3 | 1.07 2.46 -2.48 | -0.01 -0.02 0.02 | 0.02 0.00 | 2.79 2.79", "O11 | -2.98 -1.21 -3.63 | 0.00 -0.01 0.00 | 0.00 0.00 | -1.40 -1.41"]}, "curves_in_HSE06": {"columns": "x | Q in u½Å | the cell's energy in eV above its own minimum, of C_O–Si_Hf(+3) | of C_O–Si_Hf(+2). Brackets mark a point that the curve leaves out, as one charge's electrons are changing their state there or before it, and a dash one that wasn't obtained.", "points": ["-1.64 | -4.41 | 2.555 | (5.426)", "-1.16 | -3.13 | 1.374 | (4.143)", "-0.74 | -1.99 | 0.586 | 2.954", "-0.35 | -0.94 | 0.134 | 1.899", "0.00 | 0.00 | 0.000 | 1.102", "0.25 | 0.67 | 0.072 | 0.640", "0.50 | 1.35 | 0.292 | 0.293", "0.75 | 2.02 | 0.662 | 0.075", "1.00 | 2.70 | 1.182 | 0.000", "1.34 | 3.63 | 2.130 | 0.151", "1.68 | 4.53 | 3.297 | 0.613", "2.01 | 5.43 | (4.436) | 1.414", "2.35 | 6.35 | – | 2.617"]}, "host_crystal": {"primitive_cell_Å": ["5.1136 0.0000 -0.0068", "0.0000 5.1816 0.0000", "-0.8647 0.0000 5.2237"], "supercell_matrix": [[-1, 2, -1], [1, 2, 1], [2, -1, -1]], "nearest_image_Å": 12.4, "means_over_directions_in_r²SCAN": {"optical_permittivity": 4.55, "static_permittivity": 17.6, "mean_longitudinal_optical_phonon_meV": 83}, "masses_of_one_band_and_valley_in_HSE06": {"electron": {"density_of_states": 1.6, "harmonic_mean": 1.3}, "hole": {"density_of_states": 3.1, "harmonic_mean": 2.7}}}, "notes_on_the_results": {"notes_with_values_in_HSE06_unless_they_name_another_method": ["In C_O–Si_Hf(+3), C has left its site.", "In C_O–Si_Hf(+2), C has left its site."]}, "run_times": ["HSE06 relaxation and search for lower electronic states in our DFT code, 3 runs (144 atoms): 30 to 32 s each on one H100.", "HSE06 in our DFT code: both charges' relaxations, the points of both curves, and the searches for lower electronic states (144 atoms): 268 s on one H100.", "HSE06 relaxation of the perfect supercell, and band edges in the primitive cell, in our DFT code (144 atoms): 19 s on one H200.", "HSE06 electron–phonon couplings with the band edges in our DFT code (144 atoms): 154 s on one H100.", "DD-r²SCAN in our DFT code: both charges' relaxations, the points of both curves, and the searches for lower electronic states (144 atoms): 311 s on one H100.", "DD-r²SCAN relaxation of the perfect supercell, and band edges in the primitive cell, in our DFT code (144 atoms): 17 s on one H200.", "HISS in our DFT code: both charges' relaxations, the points of both curves, and the searches for lower electronic states (144 atoms): 295 s on one H100.", "HISS relaxation of the perfect supercell, and band edges in the primitive cell, in our DFT code (144 atoms): 49 s on one H200.", "r²SCAN in our DFT code: both charges' relaxations, the points of both curves, and the searches for lower electronic states (144 atoms): 1,301 s on 32 vCPUs (AMD EPYC 9755).", "r²SCAN relaxation of the perfect supercell, and band edges in the primitive cell, in our DFT code (144 atoms): 20 s on 32 vCPUs (AMD EPYC)."]}